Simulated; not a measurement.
{"formula": "Sc4InGeC2", "space_group": "P-6m2", "property": "Bader charges", "method": {"name": "r²SCAN, with Bader's analysis of the density", "program": "our DFT code", "known_error": "In our tests on over 100 crystals, our DFT code's and VASP's mean charges of an element differed by 0.01 e in the median, and by about 0.3 e at most, in perchlorates, where our DFT code's match a calculation with all the electrons."}, "notes": ["A Bader charge is not an oxidation state: in a salt it's usually smaller, and in an alloy it also counts how the atoms share the space.", "Our own script averages the atoms' charges, and gives any maximum of the density on a bond between two like atoms of a non-metal or metalloid to those atoms.", "Electrons between the atoms, as in an electride, count as an atom's unless the density has a maximum there."], "values": {"mean_charges_e": {"Sc": 1.66, "In": -1.03, "Ge": -1.16, "C": -2.22}, "mean_basin_volumes_Å3": {"Sc": 10.8, "In": 33.6, "Ge": 28.5, "C": 17.7}}, "structure": {"cell": {"a": 3.333, "c": 14.641}, "sites": [["Sc", "2g", 0, 0, 0.3467], ["Sc", "2h", "1/3", "2/3", 0.1789], ["In", "1a", 0, 0, 0], ["Ge", "1d", "1/3", "2/3", 0.5], ["C", "2i", "2/3", "1/3", 0.262]], "relaxed_in": "r²SCAN", "starting_structure": "a calculated one from the Open Quantum Materials Database"}, "ground_state": {"method": "r²SCAN", "program": "our DFT code", "energy_above_hull_meV_per_atom": 15, "magnetic_order": "none"}, "run_times": {"this_property": ["Our DFT code, r²SCAN single point with Bader charges (8 atoms, 900 k-points): 25 s on 4 vCPUs (AMD EPYC)."]}}